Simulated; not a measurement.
{"formula": "RbSiH5", "space_group": "Ima2", "property": "orbital make-up of the electronic states", "method": {"name": "r²SCAN, with Löwdin's projections of the states", "program": "our DFT code", "known_error": "In our tests on 61 crystals, our DFT code and VASP agreed within 0.05 eV on a centre and 1 point on a share nine times in ten, but another choice of orbitals often changes a share by 10 to 60% of itself, and typically moves a centre by 0.1 eV, or by 0.3 for an early metal's d and 0.7 for a metal's p."}, "notes": ["Our DFT code projects the states on free atoms' orbitals, made orthogonal by Löwdin's method, and our own script averages over energy, so counts and shares are approximate.", "A shell's centre is the mean energy of the middle 80% of its filled states, over all its element's atoms, and its marks are the means around their 10% and 90% points. Its count includes its share of the bonds, so a formally empty shell has one too.", "Energies are from the valence-band top, and states are counted down to −12 eV, or −17 for Rb 4p and Si 3p. A shell may have gaps between its marks, so its centre is a mean and needn't be a level. Weight in a distant band can pull a mark far out, and the centre too.", "The shares of the highest filled and the lowest empty state are means over any states that are degenerate with them. Those within 0.3 eV can differ, since a flatter band nearby can outweigh that state.", "These states are calculated without spin–orbit coupling, which would split Rb 4p.", "The remaining notes are on the crystal's structure and ground state.", "The gap in r²SCAN is typically 20 to 30% too narrow, by our tests."], "caution": "Some of these results are doubtful; see the notes after them.", "structure": {"cell": {"a": 9.576, "b": 7.783, "c": 5.07}, "sites": [["Rb", "4a", 0, 0, 0], ["Si", "4b", 0.25, 0.0985, 0.4921], ["H", "4b", 0.25, 0.2276, 0.2063], ["H", "4b", 0.25, 0.5159, 0.2398], ["H", "4b", 0.25, 0.5536, 0.795], ["H", "8c", 0.0897, 0.1297, 0.4867]], "relaxed_in": "r²SCAN", "starting_structure": "a calculated one from the Alexandria database"}, "values": {"filled_shells": {"Rb 4p": {"electrons_per_atom": 6.0, "centre_eV": -10.56, "lower_mark_eV": -10.8, "upper_mark_eV": -10.0}, "Si 3p": {"electrons_per_atom": 2.6, "centre_eV": -3.87, "lower_mark_eV": -5.1, "upper_mark_eV": -2.4}, "H 1s": {"electrons_per_atom": 1.2, "centre_eV": -3.18, "lower_mark_eV": -8.7, "upper_mark_eV": -0.4}}, "shares_within_0.3_eV_of_the_valence_band_top_percent": {"H 1s": 95, "the rest": 4}, "shares_within_0.3_eV_of_the_conduction_band_bottom_percent": {"H 1s": 31, "Si 3p": 29, "the rest": 40}, "shares_of_the_highest_filled_state_percent": {"H 1s": 97, "the rest": 3}, "shares_of_the_lowest_empty_state_percent": {"Si 3p": 30, "H 1s": 30, "the rest": 40}}, "ground_state": {"method": "r²SCAN", "program": "our DFT code", "energy_above_hull_meV_per_atom": 38, "magnetic_order": "none"}, "notes_on_the_results": {"notes": ["The highest energy at which Rb 4p holds most of the states is −10.41 eV, and the next band begins 0.50 eV above that.", "The rest of the states lies in shells that aren't named, such as most elements' outer s, or in no orbital, as between the atoms. At the conduction-band bottom it is so large that the named shells are a poor description. Most metals' empty p shells aren't projected on, so their neighbours' counts and shares take in part of that weight."]}, "run_times": {"this_property": ["Our DFT code, r²SCAN single point with density of states (14 atoms, 6×6×6 k-mesh, 13×13×13 k-mesh for the density of states): 28 s on 16 vCPUs (Intel Xeon)."]}}